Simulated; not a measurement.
{"formula": "CdAsO2F", "space_group": "P2_1/m", "property": "effective masses", "method": {"name": "r²SCAN without spin–orbit coupling or phonons, as the bare bands' conductivity masses, averaged over each edge's carriers at 300 K", "program": "The DFT code and BoltzTraP2 26.3.1", "known_error": "In our tests against HSE06 with spin–orbit coupling, r²SCAN's mean masses were 8% off for the electrons of 12 semiconductors and 13% off for the holes of nine, which were mostly too light."}, "notes": ["A carrier's mass is the harmonic mean over directions.", "The distance to the next band is the least at one k-point, among the states within 0.1 eV of the edge.", "Coordinates of k are in the reciprocal axes of the conventional cell.", "The remaining notes are on the crystal's structure and ground state.", "The gap in r²SCAN is typically 20 to 30% too narrow, by our tests."], "values": {"electron_mass_mₑ": 0.96, "electron_masses_by_direction_mₑ": {"normal to the bc plane": 0.69, "along b": 1.0, "along c": 1.5}, "electron_density_of_states_mass_mₑ": 1.0, "effective_density_of_conduction_states_at_300_K_per_cm3": 2.5e+19, "conduction_bottom_at": "zone-boundary point k = (0, 0, 0.5)", "distance_to_the_next_conduction_band_eV": 2.24, "hole_mass_mₑ": 1.5, "hole_masses_by_direction_mₑ": {"along b": 0.97, "along a": 1.1, "normal to the ab plane": 11}, "hole_density_of_states_mass_mₑ": 1.9, "effective_density_of_valence_states_at_300_K_per_cm3": 6.4e+19, "valence_top_at": "Γ", "distance_to_the_next_valence_band_eV": 1.23}, "structure": {"cell": {"a": 5.581, "b": 3.874, "c": 7.049, "beta": 105.86}, "sites": [["Cd", "2e", 0.2201, 0.25, 0.4485], ["As", "2e", 0.1703, 0.25, 0.9221], ["O", "2e", 0.9355, 0.25, 0.064], ["O", "2e", 0.9921, 0.25, 0.6726], ["F", "2e", 0.5695, 0.25, 0.3688]], "relaxed_in": "r²SCAN", "starting_structure": "a calculated one from the Alexandria database"}, "ground_state": {"method": "r²SCAN", "program": "dft", "energy_above_hull_meV_per_atom": 57, "magnetic_order": "none"}, "run_times": {"this_property": ["r²SCAN single point with band energies (10 atoms, 60 k-points, bands at 104 k-points): 17 s on 4 vCPUs (Intel Xeon).", "r²SCAN single point with band energies, 4 runs (10 atoms, 60 k-points): from 7 s (bands at 199 k-points) to 9 s (bands at 320 k-points) on 16 vCPUs, summing to 33 s.", "BoltzTraP2, band interpolation and Boltzmann transport (10 atoms, 2 bands, 524 irreducible k-points): 6 s on 4 vCPUs (AMD EPYC).", "Together these used 10 vCPU-minutes."]}}